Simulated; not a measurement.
{"formula": "Ba2LuNpO6", "space_group": "Fm-3m", "property": "magnetic ground state among collinear orders", "method": {"name": "r²SCAN+U (U = 1 eV on Np)", "program": "dft", "known_error": "Our tests don't give its error for the magnetic order of a compound of Np or Pu, and it can choose the wrong order, or give one to a crystal that really has none."}, "notes": ["The moments are spins alone, and a site's is that within a sphere whose radius is about 0.4 of its atom's shortest bond.", "The values with spin–orbit coupling rest on a further run, with no atom moved and the spins started along c. All the others leave it out. A small change in an actinide's spin doesn't show that the coupling matters little.", "The moments on neptunium are the spins alone, without the orbital moment, which opposes the spin and is usually as large or larger. The real moments on neptunium, and their order, may be quite different, or they may vanish.", "With spin–orbit coupling a gap in r²SCAN+U is usually too narrow, so it needn't be nearer the real one than the gap without."], "caution": "Some of these results are doubtful; see the notes after them.", "values": {"magnetic_order": "antiferromagnetic", "kind_of_order_is_decided_in_this_method": true, "net_moment_μB_per_formula_unit": 0.0, "site_moments_μB": {"Np": [1.83, -1.83], "O": [0.03, -0.03]}, "with_spin_orbit": {"sizes_of_spin_moments_μB": {"Np": 1.7}}, "without_it_on_the_same_k_points": {"sizes_of_spin_moments_μB": {"Np": 1.83}}, "list_of_orders": [{"order": "the ground state's order (spins opposed in none of the Np–Np pairs at 6.10 Å and all at 6.13 Å)", "energy_meV_per_magnetic_atom": -1.6}, {"order": "spins opposed in 2/3 of the Np–Np pairs at 6.10 Å and 1/3 at 6.13 Å", "energy_meV_per_magnetic_atom": -1.1}, {"order": "spins opposed in 2/3 of the Np–Np pairs at 6.10 Å and 2/3 at 6.13 Å", "energy_meV_per_magnetic_atom": -0.3}, {"order": "parallel spins", "energy_meV_per_magnetic_atom": 0}]}, "structure": {"cell": {"a": 8.647}, "sites": [["Ba", "8c", 0.25, 0.25, 0.25], ["Lu", "4a", 0, 0, 0], ["Np", "4b", 0.5, 0.5, 0.5], ["O", "24e", 0.253, 0, 0]], "relaxed_in": "r²SCAN+U (U = 1 eV on Np)", "starting_structure": "a guess, made by putting other elements into another crystal's structure, and relaxing or resizing it with learned potentials"}, "ground_state": {"method": "r²SCAN+U", "program": "dft", "energy_above_hull_meV_per_atom": 0}, "notes_on_the_results": {"notes": ["By their coarse meshes of k-points, the list's energies can be several meV off.", "Spins are opposed in half of the Np–Np pairs at 6.11 Å and in all at 8.65 Å. The spins form alternating (111) layers, 5.0 Å apart. With its spins parallel, the net moment is 2.00 μB per formula unit, which counts the spin outside the spheres too.", "This is the lowest state found from five collinear starts. The list's distances and energies, per Np, are from rougher runs with fewer k-points, on the structure relaxed from parallel spins. With the full k-points, and relaxed only where that promised a gain, this state lies 1.6 meV per Np below parallel spins. Relaxing this order promised next to no gain, so its structure is the one to which the parallel start relaxed. The list leaves out the state without moments, which lies at +551.", "An order of the f orbitals strains the crystal by up to 0.4% and shifts atoms by up to 0.02 Å, which is averaged out in the structure that is given.", "The electrons with a U may settle in several states, and this is the lowest that a search found in this cell. The orbitals with a U have less symmetry than the starting structure, and the atoms were free to follow. A run that starts from free atoms' orbitals, with high parallel spins, ends instead in a metal. That lies 65 meV per atom above the lowest state that a search of the orbitals finds, with both on a starting guess that a learned potential had relaxed and DFT hadn't."]}}